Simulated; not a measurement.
{"formula": "Cs2Hg2CrBr4", "space_group": "I4/mmm", "property": "relaxed structure and formation energy", "method": {"name": "r²SCAN+rVV10", "program": "our DFT code"}, "notes": ["A learned potential took the relaxation's first steps, and DFT finished it. No distortion of lower symmetry was looked for, except any that an order of spins or orbitals brings, so the crystal may be unstable against one.", "The values with spin–orbit coupling rest on a further run, with no atom moved and the spins started along c. All the others leave it out. In our tests on six compounds, our DFT code and VASP differed by 0.01 eV per atom on average in the coupling's effect on the formation energy.", "The hull is built from a list of measured and predicted phases of these elements, in the same method. Most of those were relaxed by a learned potential and then loosely by DFT, which in a few left the potential's cell as it was.", "In our tests the cohesive energies of 22 transition metals missed by 0.4 eV per atom on average, and a compound carries its elements' errors in proportion.", "Our list of phases has no other structure of this formula, so none was compared.", "Its gap is called direct or indirect in the zone of the magnetic cell, which is 4 times as large as the crystal's primitive cell and folds its bands.", "Without a U, the gap in r²SCAN+rVV10 of a compound with moments on an open d shell can be several times too narrow.", "r²SCAN+rVV10 can choose the wrong magnetic order, or give one to a crystal that really has none."], "values": {"formation_energy_eV_per_atom": -1.245, "energy_above_hull_meV_per_atom": 30, "cohesive_energy_eV_per_atom": 2.66, "band_gap_eV": 1.01, "gap_is_direct": false, "least_direct_gap_eV": 1.06, "density_g_per_cm3": 5.79, "volume_Å3_per_atom": 33.08, "magnetic_order": "antiferromagnetic", "kind_of_order_is_decided_in_this_method": true, "net_moment_μB_per_formula_unit": 0.0, "formation_energy_with_spin_orbit_eV_per_atom": -1.228, "band_gap_with_spin_orbit_eV": 0.99, "dimensions_of_bonding": 3, "is_polar": false, "nearest_neighbours_Å": {"Cr–Br": 2.53, "Hg–Cr": 2.96, "Cs–Br": 3.67}, "neighbours": {"Cs": "8 Br at 3.67 Å [distorted CsBr₈ cube]", "Hg": "1 Cr at 2.96 Å and 1 Hg at 3.21 Å (Cr–Hg–Hg 180°)", "Cr": "4 Br at 2.53 Å and 2 Hg at 2.96 Å [CrBr₄ square]", "Br": "1 Cr at 2.53 Å and 4 Cs at 3.67 Å"}, "lowest_mixture_of_other_formulas": [{"formula": "CsCrBr3", "space_group": "C2/m", "share_of_atoms": 0.556, "formation_energy_eV_per_atom": -1.47, "structure_is_by_analogy": true}, {"formula": "CsBr", "space_group": "Pm-3m", "share_of_atoms": 0.222, "formation_energy_eV_per_atom": -2.06, "structure_is_from": "the Materials Project"}, {"formula": "Hg", "share_of_atoms": 0.222}], "energy_above_that_mixture_meV_per_atom": 30}, "structure": {"cell": {"a": 8.074, "c": 9.134}, "sites": [["Cs", "4d", 0, 0.5, 0.25], ["Hg", "4e", 0, 0, 0.3245], ["Cr", "2a", 0, 0, 0], ["Br", "8h", 0.2218, 0.2218, 0]], "relaxed_in": "r²SCAN+rVV10", "before_relaxation": {"source": "a calculated one from the Alexandria database", "space_group": "I4/mmm", "cell": {"a": 8.364, "c": 9.475}, "sites": [["Cs", "4d", 0, 0.5, 0.25], ["Hg", "4e", 0, 0, 0.3237], ["Cr", "2a", 0, 0, 0], ["Br", "8h", 0.2146, 0.2146, 0]]}}, "notes_on_the_results": {"notes": ["The formation energy is relative to bcc Cs, solid Hg, antiferromagnetic bcc Cr and solid Br₂."], "on_the_method": {"known_error": "On compounds with a large volume per atom in our tests, it missed measured formation enthalpies by 0.06 eV per atom and volumes by 1.7% on average. Its competing phases and elements may have used any of our builds. Put on one zero, their energies agreed within 0.13 meV per atom in nine of ten, but about one magnetic run in fifty ended in another state."}}, "run_times": {"relaxation_and_ground_state": ["The learned potential PET-OMat, first guess at the structure, which DFT may not use (9 atoms): 8 s on 4 vCPUs (Intel Xeon).", "Our DFT code, r²SCAN+rVV10 single point, 7 runs (spin-polarised): from 13 s (9 atoms, 45 k-points, light settings) to 28 s (18 atoms, 3×3×3 k-mesh, light settings) on 4 vCPUs (Intel Xeon), summing to 2.2 min.", "Our DFT code, r²SCAN+rVV10 single point, 5 runs (spin-polarised): from 7 s (18 atoms, 32 k-points, light settings) to 67 s (36 atoms, 64 k-points) on 16 vCPUs (Intel Xeon), summing to 2.4 min.", "Our DFT code, r²SCAN+rVV10 relaxation (9 atoms, 3×3×3 k-mesh, spin-polarised, 6 steps): 35 s on 4 vCPUs (Intel Xeon).", "Our DFT code, r²SCAN+rVV10 relaxation (9 atoms, 4×4×4 k-mesh, spin-polarised, 5 steps): 10 s on 16 vCPUs (Intel Xeon).", "Our DFT code, r²SCAN+rVV10 single point with band energies, 4 runs (36 atoms, spin-polarised): from 38 s (9 k-points, bands at 12 k-points) to 3.1 min (64 k-points, bands at 34 k-points) on 16 vCPUs (Intel Xeon), summing to 6.0 min.", "Our DFT code, r²SCAN+rVV10+SOC single point with band energies (36 atoms, 9 k-points, bands at 12 k-points): 3.0 min on 16 vCPUs (Intel Xeon).", "Together these used 3.3 vCPU-hours."]}}